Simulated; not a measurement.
{"formula": "Nb3SBr7", "space_group": "P3m1", "property": "second-order optical susceptibility", "method": {"name": "r²SCAN perturbation theory to third order, for the electrons at low frequency with the ions held, on the structure from r²SCAN+rVV10", "program": "The DFT code, with our own scripts for the figures over directions", "known_error": "In our tests on CdTe, ZnGeP₂, GaAs and ZnO, whose gaps in r²SCAN are under 1.5 eV, the largest entries were 1.2, 1.2, 1.35 and 3.2 times those measured with infrared light (ZnO's by Zu et al., arXiv:2304.14532), and a smaller entry was far rougher."}, "notes": ["The response has local fields but no excitons, and keeps r²SCAN's own gap, which is about 1.0 eV on its k-mesh, though a mesh can miss the band edges.", "d is half of χ⁽²⁾, in Voigt's notation with x along a and z along c. Symmetry, and Kleinman's at low frequency, gives the entries that aren't listed, and all change sign in the inverted crystal.", "A powder's d is Kurtz and Perry's root mean square over orientations, which ignores phase matching. The largest d is a size, without its sign."], "caution": "The crystal's structure or ground state is in some doubt; see the notes after the results.", "structure": {"cell": {"a": 7.114, "c": 6.32}, "sites": [["Nb", "3d", 0.1347, 0.8653, 0], ["S", "1a", 0, 0, 0.2729], ["Br", "1b", "1/3", "2/3", 0.7775], ["Br", "3d", 0.5017, 0.4983, 0.2283], ["Br", "3d", 0.8308, 0.1692, 0.7324]], "relaxed_in": "r²SCAN+rVV10", "starting_structure": "a calculated one from the Materials Project"}, "values": {"powder_d_pm_per_V": 61.9, "largest_d_with_pump_and_harmonic_polarised_alike_pm_per_V": 152, "light_polarised_for_that_d": "along c", "d_pm_per_V": {"d33": -152, "d31": 18.4, "d22": -1.04}, "refractive_indices_for_light_polarised": {"across c": 2.639, "along c": 2.216}, "miller_ratio_pm_per_V": 0.421}, "ground_state": {"method": "r²SCAN+rVV10", "program": "dft", "energy_above_hull_meV_per_atom": 0, "magnetic_order": "none"}, "notes_on_the_results": {"notes": ["Miller's ratio is the powder's d over the cube of the mean linear susceptibility. The run bounds its own numerical error at 0.03 pm/V in an entry of d.", "The remaining notes are on the crystal's structure and ground state.", "At its size, the gap in r²SCAN+rVV10 is typically 20 to 40% too narrow, by our tests, and can be under half the real one."]}, "run_times": {"this_property": ["r²SCAN DFPT Raman tensors and χ⁽²⁾ with their ground state (11 atoms, 4×4×4 k-mesh, 5×5×5 k-mesh for the density and further k-points of its own for the field's response): 97 s on 16 vCPUs (AMD EPYC)."]}}